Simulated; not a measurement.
{"formula": "La2I5", "space_group": "P2_1/m", "property": "altermagnetism and spin splitting", "method": {"name": "r²SCAN+rVV10", "program": "dft", "known_error": "Its classing of a given order agreed with a second analysis for all 137 antiferromagnets in our tests, so it is as sure as the calculated order and structure."}, "notes": ["These values belong to the calculated collinear order, which may well not be the real one, and another order would have others.", "The values leave out spin–orbit coupling.", "The remaining notes are on the crystal's structure and ground state.", "r²SCAN+rVV10 can choose the wrong magnetic order, or give one to a crystal that really has none."], "caution": "The crystal's structure or ground state is in some doubt; see the notes after the results.", "structure": {"cell": {"a": 8.665, "b": 4.431, "c": 14.588, "beta": 90.15}, "sites": [["La", "2e", 0.0797, 0.25, 0.3416], ["La", "2e", 0.5867, 0.25, 0.8415], ["I", "2e", 0.1424, 0.25, 0.1193], ["I", "2e", 0.1632, 0.25, 0.7264], ["I", "2e", 0.4535, 0.25, 0.321], ["I", "2e", 0.6498, 0.25, 0.0711], ["I", "2e", 0.8053, 0.25, 0.5085]], "relaxed_in": "r²SCAN+rVV10", "starting_structure": "a measured one from the Crystallography Open Database"}, "values": {"is_altermagnet": false, "largest_spin_moment_within_a_sphere_μB": 0.2}, "ground_state": {"method": "r²SCAN+rVV10", "program": "dft", "energy_above_hull_meV_per_atom": 0, "magnetic_order": "antiferromagnetic", "kind_of_order_is_decided_in_this_method": false}, "notes_on_the_results": {"notes": ["In the calculated order, spins are parallel out to 5.31 Å, and opposed in all of the La2–La2 pairs at 5.35 Å and in all of the La1–La2 pairs at 6.73 Å. An element's sites are numbered as they come in the structure. The real crystal's pattern can be another.", "It isn't an altermagnet, since a translation takes one spin's atoms to the other's, which makes the two spins' bands the same at every k-point. None of the orders that were searched is one.", "The remaining notes are on the crystal's structure and ground state.", "The magnetic order is undecided, since the lowest states are too close to rank with confidence.", "The gap depends on the order: in r²SCAN+rVV10 and on the same k-points, another state, with a net moment of 1.0 μB per formula unit, has a gap that is 0.19 eV narrower.", "In r²SCAN+rVV10, a gap as narrow as this crystal's is often half the real one, or less."]}}